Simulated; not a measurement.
{"formula": "SrRhCuGe2", "space_group": "I-4m2", "property": "electric field gradients and quadrupole couplings", "method": {"name": "r²SCAN", "program": "dft", "known_error": "In our tests on 74 crystals, 83 quadrupole couplings of various elements lay typically 10% from the measured ones, and within 25% four times in five, though small ones can be far off."}, "notes": ["The gradients are for atoms at rest. Vzz is the tensor's principal value of largest size. A coupling is the size of eQVzz/h, for the isotope's tabulated quadrupole moment Q (Stone, IAEA, INDC(NDS)-0833, 2021)."], "caution": "Some of these results are doubtful; see the notes after them.", "values": {"sites": {"Sr": {"Vzz_1e21_V_per_m2": -1.83, "asymmetry": 0.0, "isotope": "87Sr", "quadrupole_coupling_size_MHz": 13.5, "highest_NQR_line_MHz": 2.24}, "Rh": {"Vzz_1e21_V_per_m2": -2.15, "asymmetry": 0.0}, "Cu": {"Vzz_1e21_V_per_m2": 1.76, "asymmetry": 0.0, "Vzz_axis": "along c", "isotope": "63Cu", "quadrupole_coupling_size_MHz": 9.38, "highest_NQR_line_MHz": 4.69}, "Ge": {"Vzz_1e21_V_per_m2": 8.13, "asymmetry": 0.69, "isotope": "73Ge", "quadrupole_coupling_size_MHz": 38.5, "highest_NQR_line_MHz": 6.17}}}, "structure": {"cell": {"a": 4.233, "c": 10.561}, "sites": [["Sr", "2a", 0, 0, 0], ["Rh", "2c", 0, 0.5, 0.25], ["Cu", "2d", 0, 0.5, 0.75], ["Ge", "4e", 0, 0, 0.3684]], "relaxed_in": "r²SCAN", "starting_structure": "a calculated one from the Alexandria database"}, "ground_state": {"method": "r²SCAN", "program": "dft", "energy_above_hull_meV_per_atom": 84, "magnetic_order": "none"}, "notes_on_the_results": {"notes": ["By Löwdin's projections, Cu's d orbitals hold 9.69 electrons, and dxy + dx²−y² − (dxz + dyz)/2 − dz² is 0.00, with z along the axis of Vzz. These counts move charge from anions to cations, so they compare only between sites with like neighbours, and to about 0.03 electron. A positive imbalance makes Vzz more positive, but uneven p orbitals, which aren't counted, often outweigh it.", "At Sr, Rh and Ge, a coarser mesh of k-points may change the gradient by up to a quarter, or by 0.04 × 10²¹ V/m² where it is small."]}, "run_times": {"this_property": ["r²SCAN single point with electric field gradients, 2 runs (5 atoms): 28 s (1,944 k-points) and 51 s (4,608 k-points) on 4 vCPUs (AMD EPYC).", "r²SCAN single point (5 atoms, 972 k-points): 18 s on 4 vCPUs (AMD EPYC).", "Together these used 6.5 vCPU-minutes."]}}